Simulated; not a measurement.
{"formula": "C12H8Br2FeN4", "space_group": "Pnnm", "property": "relaxed structure and formation energy", "method": {"name": "r²SCAN+rVV10", "program": "dft", "known_error": "On molecular and organic crystals with hydrogen in our tests, none with a Hubbard U, it put 14 formation energies 0.1 eV per atom below their measured enthalpies, and made volumes 5% too small, on average. Its competing phases and elements may have used any of our builds. Put on one zero, their energies agreed within 0.13 meV per atom in nine of ten, but about one magnetic run in fifty ended in another state."}, "notes": ["The hull is built from a list of measured and predicted phases of these elements, in the same method. Most of those were relaxed by a learned potential and then loosely by DFT, which in a few left the potential's cell as it was.", "In our tests the cohesive energies of 22 transition metals missed by 0.4 eV per atom on average, and a compound carries its elements' errors in proportion.", "The formation energy leaves out zero-point energy, which matters with so much hydrogen.", "An organic compound can lie far above the hull and still keep, since its bonds change only over high barriers.", "The groups are judged by their atoms' distances, and leave out bonds to metals.", "A label such as C1 counts that element's sites, in the structure's order.", "Our list of phases has no other structure of this formula, so none was compared.", "Its gap is called direct or indirect in the zone of the magnetic cell, which is twice as large as the crystal's primitive cell and folds its bands.", "Without a U, the gap in r²SCAN+rVV10 of a compound with moments on an open d shell can be several times too narrow.", "r²SCAN+rVV10 can choose the wrong magnetic order, or give one to a crystal that really has none."], "caution": "Some of these results are doubtful; see the notes after them.", "values": {"formation_energy_eV_per_atom": 0.007, "energy_above_hull_meV_per_atom": 290, "cohesive_energy_eV_per_atom": 5.11, "band_gap_eV": 1.09, "gap_is_direct": true, "least_direct_gap_eV": 1.09, "density_g_per_cm3": 2.06, "volume_Å3_per_atom": 12.68, "magnetic_order": "antiferromagnetic", "kind_of_order_is_decided_in_this_method": true, "net_moment_μB_per_formula_unit": 0.0, "covalent_groups_of_non_metals_per_formula_unit": {"C6H4N2": 2}, "dimensions_of_bonding": 1, "is_polar": false, "nearest_neighbours_Å": {"C–H": 1.08, "C–N": 1.16, "C–C": 1.38, "Fe–N": 2.14, "Fe–Br": 2.62}, "neighbours": {"Fe": "2 N at 2.14 Å (180° apart) and 4 Br at 2.62 Å [FeN₂Br₄ octahedron]", "C1": "1 N at 1.16 Å and 1 C at 1.42 Å (N–C–C 175°)", "C2 and C5": "1 H at 1.08 Å, 1 N at 1.33 to 1.34 Å and 1 C at 1.39 Å (N–C–C 123°)", "C3": "3 C (1 at 1.39, 1 at 1.40 and 1 at 1.42 Å)", "C4 and C6": "1 H at 1.08 Å and 2 C at 1.38 to 1.40 Å (C–C–C 117 to 120°)", "N1": "1 C at 1.16 Å", "N2": "2 C at 1.33 and 1.34 Å (118° apart) and 1 Fe at 2.14 Å", "H1, H2, H3 and H4": "1 C at 1.08 Å", "Br": "2 Fe at 2.62 Å (90° apart)"}, "shortest_distances_of_other_pairs_Å": {"Fe–Fe": 3.68}, "lowest_mixture_of_other_formulas": [{"formula": "NH4Br", "space_group": "P-43m", "share_of_atoms": 0.444, "formation_energy_eV_per_atom": -0.6, "structure_is_from": "the Materials Project"}, {"formula": "C", "share_of_atoms": 0.444}, {"formula": "FeN", "space_group": "F-43m", "share_of_atoms": 0.074, "formation_energy_eV_per_atom": -0.187, "structure_is_from": "the Materials Project"}, {"formula": "N2", "space_group": "P4_2/mnm", "share_of_atoms": 0.037, "formation_energy_eV_per_atom": -0.047, "structure_is_from": "the Materials Project"}], "energy_above_that_mixture_meV_per_atom": 290}, "structure": {"cell": {"a": 6.915, "b": 26.867, "c": 3.685}, "sites": [["Fe", "2a", 0, 0, 0], ["C", "4g", -0.0527, 0.2004, 0], ["C", "4g", 0.0142, 0.1125, 0], ["C", "4g", 0.0854, 0.1611, 0], ["C", "4g", 0.2853, 0.1689, 0], ["C", "4g", 0.3211, 0.0801, 0], ["C", "4g", 0.4027, 0.1272, 0], ["N", "4g", 0.1747, 0.7702, 0], ["N", "4g", 0.1289, 0.0726, 0], ["H", "4g", 0.1397, 0.8945, 0], ["H", "4g", 0.3438, 0.2062, 0], ["H", "4g", 0.4108, 0.047, 0], ["H", "4g", 0.4416, 0.869, 0], ["Br", "4g", 0.2561, 0.4711, 0]], "relaxed_in": "r²SCAN+rVV10", "before_relaxation": {"source": "a measured one from the Crystallography Open Database", "space_group": "Pnnm", "cell": {"a": 7.172, "b": 27.128, "c": 3.788}, "sites": [["Fe", "2a", 0, 0, 0], ["C", "4g", 0.0012, 0.2025, 0], ["C", "4g", 0.0418, 0.1132, 0], ["C", "4g", 0.1193, 0.1598, 0], ["C", "4g", 0.3088, 0.1651, 0], ["C", "4g", 0.3329, 0.0769, 0], ["C", "4g", 0.4156, 0.123, 0], ["N", "4g", 0.092, 0.7639, 0], ["N", "4g", 0.1413, 0.072, 0], ["H", "4g", 0.0935, 0.8885, 0], ["H", "4g", 0.3653, 0.199, 0], ["H", "4g", 0.4097, 0.0471, 0], ["H", "4g", 0.4488, 0.8727, 0], ["Br", "4g", 0.2725, 0.4679, 0]]}}, "measured": ["Measured at 298 K: a = 7.172 Å, b = 27.128 Å and c = 3.788 Å (Heine et al., CrystEngComm, 2018; COD 7231806). The relaxed volume is 7.1% smaller. In the measured cell, the relaxed fractional coordinates put the farthest atom 0.62 Å from its measured place. One C atom's nearest N in the measured crystal lies at 1.13 Å, and in the relaxed one those two lie 1.16 Å apart. Either the calculation or the measurement may be at fault, since published coordinates are often much less sure than the cell."], "notes_on_the_results": {"notes": ["DFT reaches this structure both by itself and after a learned potential has taken the relaxation's first steps. No distortion of lower symmetry was looked for, except any that an order of spins or orbitals brings, so the crystal may be unstable against one.", "The crystal's relaxation moved far from the starting structure.", "Its volume ends 7% smaller than in the measured structure from which it began. The calculation leaves out thermal and zero-point expansion.", "Through its 2 N and 4 Br, Fe shares edges with 2 Fe. That count leaves out C.", "The strongest bonds, judged by their lengths, form chains, and the shortest contact between those is H–H at 2.20 Å. Between atoms other than H it is C–N at 3.30 Å.", "The formation energy is relative to ferromagnetic bcc Fe, graphite, N₂ molecules, H₂ molecules and solid Br₂."]}, "run_times": {"relaxation_and_ground_state": ["The learned potential PET-OMat, first guess at the structure, which DFT may not use (54 atoms): 29 s on 4 vCPUs (AMD EPYC).", "r²SCAN+rVV10 single point, 13 runs: from 8 s (54 atoms, 24 k-points, light settings) to 61 s (54 atoms, 128 k-points, spin-polarised) on 16 vCPUs (AMD EPYC), summing to 6.1 min.", "r²SCAN+rVV10 relaxation, 6 runs (spin-polarised): from 27 s (54 atoms, 32 k-points, 2 steps) to 2.0 min (108 atoms, 30 k-points, 6 steps) on 16 vCPUs, summing to 7.0 min.", "r²SCAN+rVV10 single point with band energies, 2 runs (108 atoms, 30 k-points, spin-polarised): 72 s (bands at 10 k-points) and 2.3 min (bands at 48 k-points) on 16 vCPUs (AMD EPYC).", "Together these used 4.5 vCPU-hours."]}}